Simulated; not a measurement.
{"formula": "Ni4PdCu", "space_group": "C2/m", "property": "magnetocrystalline anisotropy and orbital moments", "method": {"name": "r²SCAN with spin–orbit coupling, in the projected form, by second variation, summed by tetrahedra, without the spins' canting", "program": "dft", "known_error": "On 20 ferromagnetic metals in our tests, given their measured structures and orders, it had the measured easy direction for 16 and the anisotropy constant within a factor of two for 10, but another order can reverse its sign. r²SCAN has no unique form for spins that can tilt. On 60 random magnets with small cells, in the DFT code but with smearing, older PAW data and coarser k-meshes, the spin–orbit part in its multicollinear form, which we trust less, differed from the projected form's by a median of 21%, and had the other sign for 6."}, "notes": ["The anisotropy field is 2K/M, the magnetic hardness is √(K/μ₀M²), and the bound on the energy product is for a coercivity as large as that field.", "The anisotropy is for 0 K, and includes the dipolar energy. We haven't tested the orbital moments against measurements.", "An element's sites are numbered as they come in the structure.", "The remaining notes are on the crystal's structure and ground state.", "r²SCAN can give a metal moments that are too large, or that the real one lacks, and can choose the wrong order."], "values": {"anisotropy_constant_MJ_per_m3": 0.67, "anisotropy_energy_meV_per_magnetic_atom": 0.072, "easy_axis": "[0.05 0 1]", "hard_axis": "[1 0 0.38]", "direction_is_clear_of_the_k_point_error": true, "anisotropy_field_T": 3.2, "magnetic_hardness_parameter": 1.74, "bound_on_the_energy_product_kJ_per_m3": 55, "spin_magnetisation_T": 0.53, "orbital_moments_μB": {"spins along [0.05 0 1]": {"Ni1": 0.064, "Ni2": 0.066, "Pd": 0.016, "Cu": 0.003}, "spins along b": {"Ni1": 0.057, "Ni2": 0.064, "Pd": 0.019, "Cu": 0.002}}}, "structure": {"cell": {"a": 8.017, "b": 3.565, "c": 5.075, "beta": 108.18}, "sites": [["Ni", "4i", 0.3268, 0, 0.6593], ["Ni", "4i", 0.3322, 0, 0.1746], ["Pd", "2a", 0, 0, 0], ["Cu", "2c", 0, 0, 0.5]], "relaxed_in": "r²SCAN", "starting_structure": "a calculated one from the Alexandria database"}, "ground_state": {"method": "r²SCAN", "program": "dft", "energy_above_hull_meV_per_atom": 91, "magnetic_order": "ferromagnetic"}, "notes_on_the_results": {"notes": ["Spin–orbit coupling is added to the collinear state by second variation. In r²SCAN the spin moments within atomic spheres are Ni1 0.79, Ni2 0.80, Pd 0.22 μB.", "The easiest direction is [0.05 0 1]. Spins along b cost 0.072 meV per magnetic atom more, and along [1 0 0.38], the hardest, 0.100. The barrier between the first two is K = 0.67 MJ/m³, to within about 0.07 from the k-points and how they are summed.", "In meV per magnetic atom, the energy along b less that along [0.05 0 1] is made of +0.073 from spin–orbit coupling in second variation with smearing, −0.003 from removing the smearing and +0.001 from the dipolar fields between the atoms (without a sample's shape). Half the change in each element's spin–orbit energy is Ni +0.102, Pd −0.032, Cu +0.001. That splits what two elements cause together equally between them, and would add up to the first part if second order were exact.", "Orbital moments are means over a site's atoms, projected on orthogonalised (Löwdin) atomic orbitals, in second variation, and positive where parallel to the atom's spin.", "The dipolar part is summed over the spin density of the run without spin–orbit coupling. It leaves out each atom's field on itself, taking an atom to be all the points that lie nearest to it.", "In its projected form, r²SCAN sees the spin density only along the direction that is being tested, so a tilt of the spins away from that direction has no exchange field. Symmetry lets the spins cant when they lie along some of these directions. The projected form leaves out the energy of that canting, which can exceed the whole anisotropy, and reverse its sign.", "The finest k-mesh has 4,608 points. The directions' energies are summed on it by tetrahedra, which have no smearing but converge more slowly with the k-mesh. The density, the spin and orbital moments and the elements' shares have a Gaussian smearing of 0.1 eV. The PAW data and the cutoff, of 528 eV, are the defaults of the DFT code."]}, "run_times": {"this_property": ["r²SCAN single point (6 atoms, 576 k-points, spin-polarised): 31 s on 4 vCPUs (Intel Xeon).", "NumPy and SciPy, dipolar sum over the spin density: 3 s on 4 vCPUs (Intel Xeon).", "r²SCAN single point with force-theorem magnetic anisotropy, continued from the converged state (6 atoms, 576 k-points, 4,608-point k-mesh for the non-self-consistent bands, spin-polarised): 4.8 min on 4 vCPUs (Intel Xeon).", "Together these used 21 vCPU-minutes."]}}